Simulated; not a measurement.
{"formula": "NH4NiPO4·6H2O", "space_group": "Pmn2_1", "property": "refractive index and optical absorption", "method": {"name": "r²SCAN+U+rVV10 by independent particles, moved to HSE06's gap, without excitons, local fields, phonons or spin–orbit coupling", "program": "dft", "known_error": "We have no test on magnets, and in our tests on 54 other crystals with direct gaps over 1.2 eV, it missed the refractive index measured below the gap by 3% on average."}, "notes": ["In a magnet one shift for all transitions is crude, and those within an ion's own shell, which colour many such crystals, are missing.", "The onsets share the error of HSE06's gap. In our tests on 44 magnetic insulators of 3d metals, HSE06 missed the measured gap, mostly an edge of absorption, by 0.7 eV on average, and was usually too wide.", "The remaining notes are on the crystal's structure and ground state.", "In our tests on oxides of divalent Mn or Ni, the gap in r²SCAN with a U was mostly too narrow, by up to 1.8 eV.", "r²SCAN+U+rVV10 can choose the wrong magnetic order, or give one to a crystal that really has none."], "caution": "The crystal's structure or ground state is in some doubt; see the notes after the results.", "structure": {"cell": {"a": 6.886, "b": 6.036, "c": 11.077}, "sites": [["N", "2a", 0, 0.1222, -0.0009], ["H", "2a", 0, 0.1415, 0.091], ["H", "2a", 0, 0.2731, 0.953], ["H", "2a", 0, 0.6825, 0.3942], ["H", "2a", 0, 0.7843, 0.5272], ["H", "4b", 0.1176, 0.5075, 0.2417], ["H", "4b", 0.1209, 0.0285, 0.9784], ["H", "4b", 0.1811, 0.6679, 0.9314], ["H", "4b", 0.1821, 0.8764, 0.7163], ["H", "4b", 0.1988, 0.2929, 0.5527], ["H", "4b", 0.2438, 0.8759, 0.23], ["Ni", "2a", 0, 0.1328, 0.3597], ["P", "2a", 0, 0.5002, 0.7325], ["O", "2a", 0, 0.4526, 0.2852], ["O", "2a", 0, 0.5203, 0.8714], ["O", "2a", 0, 0.7342, 0.6757], ["O", "2a", 0, 0.821, 0.4399], ["O", "4b", 0.1842, 0.3769, 0.6906], ["O", "4b", 0.2016, 0.0319, 0.2368], ["O", "4b", 0.2234, 0.231, 0.4705]], "relaxed_in": "r²SCAN+U+rVV10 (U = 2.4 eV on Ni)", "starting_structure": "a calculated one from the Materials Project"}, "values": {"refractive_index_at_long_wavelengths": 1.52, "electronic_permittivity": 2.31, "refractive_index_at_589_nm": 1.53, "refractive_index_at_589_nm_by_polarisation": {"along a": 1.53, "along b": 1.53, "along c": 1.52}, "birefringence_at_long_wavelengths": 0.008, "birefringence_at_589_nm": 0.008, "abbe_number": 79, "onset_of_direct_absorption_at_1_per_μm_eV": 6.48, "onset_above_band_gap_eV": 0.29, "onset_of_direct_absorption_at_10_per_μm_eV": 7.96, "direct_absorption_at_589_nm_per_μm": 0, "efficiency_of_an_ideal_solar_cell_0.5_μm_thick_by_direct_absorption_percent": 0.0}, "measured": ["Measured: refractive index 1.522 (at 589 nm, least principal value).", "Measured: refractive index 1.53 (at 589 nm, middle principal value).", "Measured: refractive index 1.534 (at 589 nm, greatest principal value)."], "ground_state": {"method": "r²SCAN+U+rVV10", "program": "dft", "energy_above_hull_meV_per_atom": 0, "magnetic_order": "ferromagnetic", "kind_of_order_is_decided_in_this_method": false}, "notes_on_the_results": {"notes": ["Every transition is moved up by 1.33 eV, which makes the least direct gap 6.41 eV, as in HSE06. The band gap in HSE06 is 6.19 eV, and without a phonon or the flip of a spin nothing is absorbed between the two.", "The transition across r²SCAN+U+rVV10's least direct gap, at Γ, is forbidden or nearly so: its Kane energy 2|p|²/m is under 0.01 eV. The first transition at that point whose mean Kane energy is 1 eV or more lies 1.75 eV higher.", "The polarisations' onsets lie close together: their spread, from where one reaches 1 per μm to where all do, is 0.02 eV.", "Up to 13 eV, the mean ε₂, smoothed by 0.1 eV, has peaks of 0.18 at 6.7 eV and 1.8 at 11.5 eV.", "The remaining notes are on the crystal's structure and ground state.", "The magnetic order is undecided, since the lowest states are too close to rank with confidence."]}, "run_times": {"this_property": ["HSE06 single point with band energies (58 atoms, 18 k-points, bands at 8 k-points, spin-polarised): 2.4 min on 16 vCPUs (Intel Xeon).", "r²SCAN+U+rVV10 single point with independent-particle optics (58 atoms, 90 k-points, 45-point k-mesh for the optics, 240 bands, k·p interpolation between the k-points, spin-polarised): 3.2 min on 16 vCPUs (Intel Xeon).", "r²SCAN+U+rVV10 single point with independent-particle optics (58 atoms, 90 k-points, 1 k-point for the optics, 97 empty bands, spin-polarised): 2.1 min on 16 vCPUs (AMD EPYC).", "Together these used 2.0 vCPU-hours."]}}